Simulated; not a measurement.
{"formula": "Sr2SnO4", "space_group": "Pbam", "property": "refractive index and optical absorption", "method": {"name": "r²SCAN by independent particles, moved to HSE06's gap, without excitons, local fields, phonons or spin–orbit coupling", "program": "dft", "known_error": "In our tests on 54 crystals with direct gaps over 1.2 eV, it missed the refractive index measured below the gap by 3% on average, while Abbe numbers were about a quarter too high, and absorption near the edge was often only half the measured."}, "notes": ["The remaining notes are on the crystal's structure and ground state.", "The gap in r²SCAN is typically 20 to 30% too narrow, by our tests."], "structure": {"cell": {"a": 6.088, "b": 10.101, "c": 3.371}, "sites": [["Sr", "4g", 0.0705, 0.3199, 0], ["Sn", "2b", 0, 0, 0.5], ["O", "4g", 0.2133, 0.0499, 0], ["O", "4h", 0.1289, 0.8154, 0.5]], "relaxed_in": "r²SCAN", "starting_structure": "a calculated one from the Alexandria database"}, "values": {"refractive_index_at_long_wavelengths": 1.88, "electronic_permittivity": 3.52, "refractive_index_at_589_nm": 1.91, "refractive_index_at_589_nm_by_polarisation": {"along a": 1.91, "along b": 1.89, "along c": 1.93}, "birefringence_at_long_wavelengths": 0.044, "birefringence_at_589_nm": 0.047, "abbe_number": 36, "onset_of_direct_absorption_at_1_per_μm_eV": 4.27, "onset_above_band_gap_eV": 0.13, "onset_of_direct_absorption_at_10_per_μm_eV": 5.22, "direct_absorption_at_589_nm_per_μm": 0, "efficiency_of_an_ideal_solar_cell_0.5_μm_thick_by_direct_absorption_percent": 0.0}, "ground_state": {"method": "r²SCAN", "program": "dft", "energy_above_hull_meV_per_atom": 36, "magnetic_order": "none"}, "notes_on_the_results": {"notes": ["Every transition is moved up by 0.99 eV, which makes the least direct gap 4.21 eV, as in HSE06. The band gap in HSE06 is 4.14 eV, and without phonons nothing is absorbed between the two.", "The transition across r²SCAN's least direct gap, at Γ, is allowed: its Kane energy 2|p|²/m is 1.58 eV, as a mean over polarisations (0.00 along a, 4.7 along b and 0.00 along c). That is summed over the 2 transitions within about 0.03 eV of the lowest. Another strong transition lies only 0.09 eV higher, and isn't counted.", "Some polarisation reaches 1 per μm at 4.22 eV, and at 4.32 eV all of them do, a spread of 0.10 eV. By axis, it is first reached at 4.30 eV along a, 4.22 eV along b and 4.32 eV along c.", "Up to 11 eV, the mean ε₂, smoothed, has peaks of 2.8 at 7.2 eV, 3.1 at 8.0 eV and 5.0 at 10.1 eV.", "The onsets share the error of HSE06's gap. In our tests on crystals other than halides to which it gave 4 to 6 eV, HSE06 missed 14 measured band gaps by 0.4 eV on average, nearly always too narrow, and 28 edges of absorption by as much, either way.", "The remaining notes are on the crystal's structure and ground state.", "The crystal lies 36 meV per atom above another structure of this formula, one from the Materials Project in space group P4_2/ncm."]}, "run_times": {"this_property": ["HSE06 single point with band energies (14 atoms, 30 k-points, bands at 7 k-points): 14 s on 16 vCPUs (AMD EPYC).", "r²SCAN single point with independent-particle optics, 2 runs (14 atoms, 72 k-points): 18 s (1 k-point for the optics, 43 empty bands) and 3.5 min (64 empty bands) on 4 vCPUs (AMD EPYC).", "Together these used 19 vCPU-minutes."]}}